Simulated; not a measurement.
{"series": "insertion in a surface bond, as the reaction changes (crystal: Si; face: (001)-2×1 with rebonded SB steps; cover of the other sites: Cl; at a surface Si atom that is rebonded to a step)", "what_changes": "the reaction", "about": "These values are gathered from the members' own records, and the series may have further members that aren't given here. A pair of members is compared in the methods that have both. The methods disagree on it if two put it in opposite orders, each by more than any stated margin, and it's otherwise too close to tell if one is within that margin. Signs are counted likewise. A percentage is null where the mean size is within the margin. Agreement between methods doesn't show that they're right.", "quantities": [{"quantity": "the barrier from the lowest earlier minimum on the surface to the saddle, in eV", "methods_and_checks": ["Plane-wave PAW DFT on slabs in the DFT code, with no zero-point terms. A learned potential proposed the structures, r²SCAN+rVV10 converged them, and any other method is a single point on those. This sort of step hasn't been checked against measurements. Where 17 of our saddles' energies from the gas were set against experiments, mostly for small molecules on silicon and metals, r²SCAN+rVV10 was off by 0.38 eV on average (70% of their mean size), and too low in 16. On the same structures the error was 0.30 eV (55%) in rev-vdW-DF2, 0.28 eV (51%) in RPBE. RPBE has no dispersion term, so can put a state that dispersion binds, as it does a large adsorbed molecule, far too high. The methods' agreement is therefore also counted without it. A value “on a cluster” is a hybrid's on the slab, corrected to the named method on a cluster that is cut from it, and so isn't independent of that hybrid's."], "members": [{"member": "GeH₂(g) + Cl* → GeH₂Cl*", "r²SCAN+rVV10": 1.2, "HSE06-D3(BJ)": 1.26, "rev-vdW-DF2": 1.15, "RPBE": 1.06, "ωB97M-V on a cluster": 1.37}, {"member": "SiCl₂(g) + Cl* → SiCl₃*", "r²SCAN+rVV10": 0.66, "HSE06-D3(BJ)": 0.73, "rev-vdW-DF2": 0.59, "RPBE": 0.49, "ωB97M-V on a cluster": 0.67}, {"member": "SiH₂(g) + Cl* → SiH₂Cl*", "note": "Its own record lists a doubt.", "r²SCAN+rVV10": 1.26, "HSE06-D3(BJ)": 1.29, "rev-vdW-DF2": 1.1, "RPBE": 1.1, "ωB97M-V on a cluster": 1.13}], "agreement": {"margin": 0.03, "all methods but RPBE and ωB97M-V on a cluster": {"on_each_member's_sign": {"agree": 3, "disagree": 0}, "on_each_pair's_order": {"agree": 2, "disagree": 1}}, "all methods": {"on_each_member's_sign": {"agree": 3, "disagree": 0}, "on_each_pair's_order": {"agree": 2, "disagree": 1}}, "HSE06-D3(BJ) against r²SCAN+rVV10": {"on_each_member's_sign": {"agree": 3, "disagree": 0}, "on_each_pair's_order": {"agree": 2, "disagree": 0, "too_close_to_tell": 1}, "mean_difference": 0.0533, "mean_absolute_difference_as_percent_of_the_mean_size": 5.1, "mean_absolute_difference_in_changes_between_members_as_percent_of_their_mean_size": 6.7}, "rev-vdW-DF2 against r²SCAN+rVV10": {"on_each_member's_sign": {"agree": 3, "disagree": 0}, "on_each_pair's_order": {"agree": 2, "disagree": 1}, "mean_difference": -0.0933, "mean_absolute_difference_as_percent_of_the_mean_size": 9.0, "mean_absolute_difference_in_changes_between_members_as_percent_of_their_mean_size": 18.3}, "RPBE against r²SCAN+rVV10": {"on_each_member's_sign": {"agree": 3, "disagree": 0}, "on_each_pair's_order": {"agree": 3, "disagree": 0}, "mean_difference": -0.157, "mean_absolute_difference_as_percent_of_the_mean_size": 15.1, "mean_absolute_difference_in_changes_between_members_as_percent_of_their_mean_size": 5.0}, "ωB97M-V on a cluster against r²SCAN+rVV10": {"on_each_member's_sign": {"agree": 3, "disagree": 0}, "on_each_pair's_order": {"agree": 2, "disagree": 1}, "mean_difference": 0.0167, "mean_absolute_difference_as_percent_of_the_mean_size": 9.9, "mean_absolute_difference_in_changes_between_members_as_percent_of_their_mean_size": 50.0}}}, {"quantity": "the largest rise on the whole way from the reactants to the products, any desorption included, in eV", "methods_and_checks": ["Plane-wave PAW DFT on slabs in the DFT code, with no zero-point terms. A learned potential proposed the structures, r²SCAN+rVV10 converged them, and any other method is a single point on those. This sort of step hasn't been checked against measurements. Where 17 of our saddles' energies from the gas were set against experiments, mostly for small molecules on silicon and metals, r²SCAN+rVV10 was off by 0.38 eV on average (70% of their mean size), and too low in 16. On the same structures the error was 0.30 eV (55%) in rev-vdW-DF2, 0.28 eV (51%) in RPBE. RPBE has no dispersion term, so can put a state that dispersion binds, as it does a large adsorbed molecule, far too high. The methods' agreement is therefore also counted without it. A value “on a cluster” is a hybrid's on the slab, corrected to the named method on a cluster that is cut from it, and so isn't independent of that hybrid's."], "members": [{"member": "GeH₂(g) + Cl* → GeH₂Cl*", "r²SCAN+rVV10": 1.2, "HSE06-D3(BJ)": 1.26, "rev-vdW-DF2": 1.15, "RPBE": 1.06, "ωB97M-V on a cluster": 1.37}, {"member": "SiCl₂(g) + Cl* → SiCl₃*", "r²SCAN+rVV10": 0.66, "HSE06-D3(BJ)": 0.73, "rev-vdW-DF2": 0.59, "RPBE": 0.87, "ωB97M-V on a cluster": 0.67}, {"member": "SiH₂(g) + Cl* → SiH₂Cl*", "note": "Its own record lists a doubt.", "r²SCAN+rVV10": 1.26, "HSE06-D3(BJ)": 1.29, "rev-vdW-DF2": 1.1, "RPBE": 1.1, "ωB97M-V on a cluster": 1.13}], "agreement": {"margin": 0.03, "all methods but RPBE and ωB97M-V on a cluster": {"on_each_member's_sign": {"agree": 3, "disagree": 0}, "on_each_pair's_order": {"agree": 2, "disagree": 1}}, "all methods": {"on_each_member's_sign": {"agree": 3, "disagree": 0}, "on_each_pair's_order": {"agree": 2, "disagree": 1}}, "HSE06-D3(BJ) against r²SCAN+rVV10": {"on_each_member's_sign": {"agree": 3, "disagree": 0}, "on_each_pair's_order": {"agree": 2, "disagree": 0, "too_close_to_tell": 1}, "mean_difference": 0.0533, "mean_absolute_difference_as_percent_of_the_mean_size": 5.1, "mean_absolute_difference_in_changes_between_members_as_percent_of_their_mean_size": 6.7}, "rev-vdW-DF2 against r²SCAN+rVV10": {"on_each_member's_sign": {"agree": 3, "disagree": 0}, "on_each_pair's_order": {"agree": 2, "disagree": 1}, "mean_difference": -0.0933, "mean_absolute_difference_as_percent_of_the_mean_size": 9.0, "mean_absolute_difference_in_changes_between_members_as_percent_of_their_mean_size": 18.3}, "RPBE against r²SCAN+rVV10": {"on_each_member's_sign": {"agree": 3, "disagree": 0}, "on_each_pair's_order": {"agree": 3, "disagree": 0}, "mean_difference": -0.03, "mean_absolute_difference_as_percent_of_the_mean_size": 16.3, "mean_absolute_difference_in_changes_between_members_as_percent_of_their_mean_size": 61.7}, "ωB97M-V on a cluster against r²SCAN+rVV10": {"on_each_member's_sign": {"agree": 3, "disagree": 0}, "on_each_pair's_order": {"agree": 2, "disagree": 1}, "mean_difference": 0.0167, "mean_absolute_difference_as_percent_of_the_mean_size": 9.9, "mean_absolute_difference_in_changes_between_members_as_percent_of_their_mean_size": 50.0}}}, {"quantity": "the saddle's energy from the gas, in eV", "methods_and_checks": ["Plane-wave PAW DFT on slabs in the DFT code, with no zero-point terms. A learned potential proposed the structures, r²SCAN+rVV10 converged them, and any other method is a single point on those. This sort of step hasn't been checked against measurements. Where 17 of our saddles' energies from the gas were set against experiments, mostly for small molecules on silicon and metals, r²SCAN+rVV10 was off by 0.38 eV on average (70% of their mean size), and too low in 16. On the same structures the error was 0.30 eV (55%) in rev-vdW-DF2, 0.28 eV (51%) in RPBE. RPBE has no dispersion term, so can put a state that dispersion binds, as it does a large adsorbed molecule, far too high. The methods' agreement is therefore also counted without it. A value “on a cluster” is a hybrid's on the slab, corrected to the named method on a cluster that is cut from it, and so isn't independent of that hybrid's."], "members": [{"member": "GeH₂(g) + Cl* → GeH₂Cl*", "r²SCAN+rVV10": -0.11, "HSE06-D3(BJ)": -0.14, "rev-vdW-DF2": 0.0, "RPBE": 0.58, "ωB97M-V on a cluster": 0.28}, {"member": "SiCl₂(g) + Cl* → SiCl₃*", "r²SCAN+rVV10": -0.11, "HSE06-D3(BJ)": -0.17, "rev-vdW-DF2": -0.01, "RPBE": 0.87, "ωB97M-V on a cluster": 0.1}, {"member": "SiH₂(g) + Cl* → SiH₂Cl*", "note": "Its own record lists a doubt.", "r²SCAN+rVV10": -0.59, "HSE06-D3(BJ)": -0.71, "rev-vdW-DF2": -0.61, "RPBE": 0.02, "ωB97M-V on a cluster": -0.5}], "agreement": {"margin": 0.03, "all methods but RPBE and ωB97M-V on a cluster": {"on_each_member's_sign": {"agree": 1, "disagree": 0, "too_close_to_tell": 2}, "on_each_pair's_order": {"agree": 2, "disagree": 0, "too_close_to_tell": 1}}, "all methods": {"on_each_member's_sign": {"agree": 0, "disagree": 2, "too_close_to_tell": 1}, "on_each_pair's_order": {"agree": 2, "disagree": 1}}, "HSE06-D3(BJ) against r²SCAN+rVV10": {"on_each_member's_sign": {"agree": 3, "disagree": 0}, "on_each_pair's_order": {"agree": 2, "disagree": 0, "too_close_to_tell": 1}, "mean_difference": -0.07, "mean_absolute_difference_as_percent_of_the_mean_size": 25.9, "mean_absolute_difference_in_changes_between_members_as_percent_of_their_mean_size": 18.7}, "rev-vdW-DF2 against r²SCAN+rVV10": {"on_each_member's_sign": {"agree": 1, "disagree": 0, "too_close_to_tell": 2}, "on_each_pair's_order": {"agree": 2, "disagree": 0, "too_close_to_tell": 1}, "mean_difference": 0.0633, "mean_absolute_difference_as_percent_of_the_mean_size": 28.4, "mean_absolute_difference_in_changes_between_members_as_percent_of_their_mean_size": 27.1}, "RPBE against r²SCAN+rVV10": {"on_each_member's_sign": {"agree": 0, "disagree": 2, "too_close_to_tell": 1}, "on_each_pair's_order": {"agree": 2, "disagree": 0, "too_close_to_tell": 1}, "mean_difference": 0.76, "mean_absolute_difference_as_percent_of_the_mean_size": 281.5, "mean_absolute_difference_in_changes_between_members_as_percent_of_their_mean_size": 77.1}, "ωB97M-V on a cluster against r²SCAN+rVV10": {"on_each_member's_sign": {"agree": 1, "disagree": 2}, "on_each_pair's_order": {"agree": 2, "disagree": 0, "too_close_to_tell": 1}, "mean_difference": 0.23, "mean_absolute_difference_as_percent_of_the_mean_size": 85.2, "mean_absolute_difference_in_changes_between_members_as_percent_of_their_mean_size": 62.5}}}, {"quantity": "the adsorption energy, in eV", "methods_and_checks": ["Plane-wave PAW DFT on slabs in the DFT code, with no zero-point terms. A learned potential proposed the structures, r²SCAN+rVV10 converged them, and any other method is a single point on those. This sort of step hasn't been checked against measurements. Where 17 of our saddles' energies from the gas were set against experiments, mostly for small molecules on silicon and metals, r²SCAN+rVV10 was off by 0.38 eV on average (70% of their mean size), and too low in 16. On the same structures the error was 0.30 eV (55%) in rev-vdW-DF2, 0.28 eV (51%) in RPBE. RPBE has no dispersion term, so can put a state that dispersion binds, as it does a large adsorbed molecule, far too high. The methods' agreement is therefore also counted without it. A value “on a cluster” is a hybrid's on the slab, corrected to the named method on a cluster that is cut from it, and so isn't independent of that hybrid's."], "members": [{"member": "GeH₂(g) + Cl* → GeH₂Cl*", "r²SCAN+rVV10": -1.31, "HSE06-D3(BJ)": -1.41, "rev-vdW-DF2": -1.15, "RPBE": -0.48, "ωB97M-V on a cluster": -1.09}, {"member": "SiCl₂(g) + Cl* → SiCl₃*", "r²SCAN+rVV10": -0.76, "HSE06-D3(BJ)": -0.9, "rev-vdW-DF2": -0.61, "RPBE": 0.38, "ωB97M-V on a cluster": -0.56}, {"member": "SiH₂(g) + Cl* → SiH₂Cl*", "note": "Its own record lists a doubt.", "r²SCAN+rVV10": -1.84, "HSE06-D3(BJ)": -2.0, "rev-vdW-DF2": -1.71, "RPBE": -1.08, "ωB97M-V on a cluster": -1.63}], "agreement": {"margin": 0.03, "all methods but RPBE and ωB97M-V on a cluster": {"on_each_member's_sign": {"agree": 3, "disagree": 0}, "on_each_pair's_order": {"agree": 3, "disagree": 0}}, "all methods": {"on_each_member's_sign": {"agree": 2, "disagree": 1}, "on_each_pair's_order": {"agree": 3, "disagree": 0}}, "HSE06-D3(BJ) against r²SCAN+rVV10": {"on_each_member's_sign": {"agree": 3, "disagree": 0}, "on_each_pair's_order": {"agree": 3, "disagree": 0}, "mean_difference": -0.133, "mean_absolute_difference_as_percent_of_the_mean_size": 10.2, "mean_absolute_difference_in_changes_between_members_as_percent_of_their_mean_size": 5.6}, "rev-vdW-DF2 against r²SCAN+rVV10": {"on_each_member's_sign": {"agree": 3, "disagree": 0}, "on_each_pair's_order": {"agree": 3, "disagree": 0}, "mean_difference": 0.147, "mean_absolute_difference_as_percent_of_the_mean_size": 11.3, "mean_absolute_difference_in_changes_between_members_as_percent_of_their_mean_size": 2.8}, "RPBE against r²SCAN+rVV10": {"on_each_member's_sign": {"agree": 2, "disagree": 1}, "on_each_pair's_order": {"agree": 3, "disagree": 0}, "mean_difference": 0.91, "mean_absolute_difference_as_percent_of_the_mean_size": 69.8, "mean_absolute_difference_in_changes_between_members_as_percent_of_their_mean_size": 35.2}, "ωB97M-V on a cluster against r²SCAN+rVV10": {"on_each_member's_sign": {"agree": 3, "disagree": 0}, "on_each_pair's_order": {"agree": 3, "disagree": 0}, "mean_difference": 0.21, "mean_absolute_difference_as_percent_of_the_mean_size": 16.1, "mean_absolute_difference_in_changes_between_members_as_percent_of_their_mean_size": 1.9}}}, {"quantity": "the reaction energy, in eV", "methods_and_checks": ["Plane-wave PAW DFT on slabs in the DFT code, with no zero-point terms. A learned potential proposed the structures, r²SCAN+rVV10 converged them, and any other method is a single point on those. This sort of step hasn't been checked against measurements. Where 17 of our saddles' energies from the gas were set against experiments, mostly for small molecules on silicon and metals, r²SCAN+rVV10 was off by 0.38 eV on average (70% of their mean size), and too low in 16. On the same structures the error was 0.30 eV (55%) in rev-vdW-DF2, 0.28 eV (51%) in RPBE. RPBE has no dispersion term, so can put a state that dispersion binds, as it does a large adsorbed molecule, far too high. The methods' agreement is therefore also counted without it. A value “on a cluster” is a hybrid's on the slab, corrected to the named method on a cluster that is cut from it, and so isn't independent of that hybrid's."], "members": [{"member": "GeH₂(g) + Cl* → GeH₂Cl*", "r²SCAN+rVV10": -2.02, "HSE06-D3(BJ)": -2.07, "rev-vdW-DF2": -1.73, "RPBE": -1.33, "ωB97M-V on a cluster": -1.79}, {"member": "SiCl₂(g) + Cl* → SiCl₃*", "r²SCAN+rVV10": -2.06, "HSE06-D3(BJ)": -2.15, "rev-vdW-DF2": -1.71, "RPBE": -0.79, "ωB97M-V on a cluster": -1.87}, {"member": "SiH₂(g) + Cl* → SiH₂Cl*", "note": "Its own record lists a doubt.", "r²SCAN+rVV10": -3.06, "HSE06-D3(BJ)": -3.11, "rev-vdW-DF2": -2.8, "RPBE": -2.36}], "agreement": {"margin": 0.03, "all methods but RPBE and ωB97M-V on a cluster": {"on_each_member's_sign": {"agree": 3, "disagree": 0}, "on_each_pair's_order": {"agree": 2, "disagree": 0, "too_close_to_tell": 1}}, "all methods": {"on_each_member's_sign": {"agree": 3, "disagree": 0}, "on_each_pair's_order": {"agree": 2, "disagree": 1}}, "HSE06-D3(BJ) against r²SCAN+rVV10": {"on_each_member's_sign": {"agree": 3, "disagree": 0}, "on_each_pair's_order": {"agree": 3, "disagree": 0}, "mean_difference": -0.0633, "mean_absolute_difference_as_percent_of_the_mean_size": 2.7, "mean_absolute_difference_in_changes_between_members_as_percent_of_their_mean_size": 3.8}, "rev-vdW-DF2 against r²SCAN+rVV10": {"on_each_member's_sign": {"agree": 3, "disagree": 0}, "on_each_pair's_order": {"agree": 2, "disagree": 0, "too_close_to_tell": 1}, "mean_difference": 0.3, "mean_absolute_difference_as_percent_of_the_mean_size": 12.6, "mean_absolute_difference_in_changes_between_members_as_percent_of_their_mean_size": 8.7}, "RPBE against r²SCAN+rVV10": {"on_each_member's_sign": {"agree": 3, "disagree": 0}, "on_each_pair's_order": {"agree": 2, "disagree": 1}, "mean_difference": 0.887, "mean_absolute_difference_as_percent_of_the_mean_size": 37.3, "mean_absolute_difference_in_changes_between_members_as_percent_of_their_mean_size": 55.8}, "ωB97M-V on a cluster against r²SCAN+rVV10": {"on_each_member's_sign": {"agree": 2, "disagree": 0}, "on_each_pair's_order": {"agree": 1, "disagree": 0}, "mean_difference": 0.21, "mean_absolute_difference_as_percent_of_the_mean_size": 10.3, "mean_absolute_difference_in_changes_between_members_as_percent_of_their_mean_size": 100.0}}}]}